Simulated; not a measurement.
{"formula": "Cs2HgI4", "space_group": "P2_1/m", "property": "band gap under pressure", "method": {"name": "r²SCAN+rVV10, from cells of slightly less and more volume with the shape and atoms relaxed, at 0 K", "program": "dft", "known_error": "In our tests of r²SCAN on nine mostly stiff crystals without moments, the gap's dE/d ln V was on average 1.0 eV from the measured one and its dE/dP 7 meV per GPa, though a soft crystal's error per GPa can be many times that."}, "notes": ["The slopes leave out spin–orbit coupling, which can change them.", "The remaining notes are on the crystal's structure and ground state.", "A measured crystal that otherwise matches it is reported with a distortion to a lower symmetry, which the calculated one lacks.", "The gap of a halide in r²SCAN+rVV10 is typically 25 to 35% too narrow, by our tests.", "With spin–orbit coupling a gap in r²SCAN+rVV10 is usually too narrow, so it needn't be nearer the real one than the gap without."], "values": {"gap_slope_with_pressure_meV_per_GPa": -198, "gap_slope_with_log_volume_eV": 2.08, "least_direct_gap_slope_with_log_volume_eV": 2.08, "hydrostatic_bulk_modulus_GPa": 10.5}, "structure": {"cell": {"a": 7.735, "b": 8.29, "c": 11.008, "beta": 110.67}, "sites": [["Cs", "2e", 0.1935, 0.25, 0.0357], ["Cs", "2e", 0.2991, 0.25, 0.5915], ["Hg", "2e", 0.8126, 0.25, 0.222], ["I", "2e", 0.5779, 0.25, 0.3635], ["I", "2e", 0.6376, 0.25, 0.9469], ["I", "4f", 0.0514, 0.5169, 0.2863]], "relaxed_in": "r²SCAN+rVV10", "starting_structure": "a calculated one from the Materials Project"}, "ground_state": {"method": "r²SCAN+rVV10", "program": "dft", "energy_above_hull_meV_per_atom": 0, "band_gap_eV": 2.23, "band_gap_with_spin_orbit_eV": 2.05, "magnetic_order": "none"}, "notes_on_the_results": {"notes": ["With 2% less and more volume (steps of 0.02 in ln V), and the shape and atoms relaxed, the pressure changes by +0.22 and −0.20 GPa, which is a bulk modulus of 10.5 GPa. Each 1% of volume changes a by 0.46%, b by 0.35% and c by 0.15%, and the angles too.", "The r²SCAN+rVV10 gap changes by −42 meV when squeezed and by +41 meV when stretched, so dE/d ln V is 2.08 eV and dE/dP is −198.2 meV per GPa.", "The gap stays direct, so the least direct gap has nearly the same slope."]}, "run_times": {"this_property": ["r²SCAN+rVV10 relaxation in a fixed cell, 9 runs (14 atoms, 72 k-points): from 12 s (1 step) to 44 s (5 steps) on 16 vCPUs, summing to 4.1 min.", "r²SCAN+rVV10 single point with band energies, 3 runs (14 atoms, bands at 42 k-points): from 11 s to 15 s (both of those: 18 k-points) on 16 vCPUs (AMD EPYC), summing to 40 s.", "Together these used 76 vCPU-minutes."]}}